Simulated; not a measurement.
{"fragment": "CH3C(N)NH2", "formula": "C2H5N2", "face": "CoAl(110)", "about": "Part of a network of reactions for the thermal atomic layer deposition of CoAl on itself. The slab was cut from the crystal at rev-vdW-DF2's lattice (a = 2.839 Å), and is 6.2 Å thick, with its lowest 50% of atoms held and Al and Co outermost. It's the face that NiAl and RhAl have lowest in rev-vdW-DF2, and its surface energy is 5% above that of CoAl's own lowest, (210), at the middle of the film's range of chemical potentials. In rev-vdW-DF2's tests of this slab with Cl, CO and an adatom, a finer k-mesh than the energies' moved an energy of adsorption by up to 0.02 eV (0.8%), a wider cell (where the site was the same) by 0.006 eV (0.3%), and more held layers by 0.04 eV (1.9%), where the percentages are of those energies' mean size. The clean slab has no moment in rev-vdW-DF2, but r²SCAN+rVV10 has a magnetic state that is 41 meV an atom lower, which isn't used.", "method": "Plane-wave PAW DFT. rev-vdW-DF2 made the structures and vibrations, from starts that learned potentials proposed, and r²SCAN+rVV10, optB88-vdW and RPBE are single points on those structures. optB88-vdW is close kin to rev-vdW-DF2, so their agreement shows little, and RPBE has no dispersion, so it binds large fragments too weakly. A star marks what is adsorbed. Each fragment is alone in its cell on a clean face, where a film that grows is crowded and rough. Energies are electronic, with no zero-point energy unless they say so. The slab is Al32Co32, with its lowest 32 atoms held, in a cell of 0.91 nm² by 22.5 Å, with a dipole correction. Its k-mesh is 2×2 shifted for structures and 3×3 shifted for energies, which are extrapolated from a Gaussian smearing of 0.2 eV. Each energy had a search for lower electronic states. rev-vdW-DF2's also tested for a magnet, and the other methods have spin only where it found one. Free molecules and solids were relaxed in rev-vdW-DF2 too, in cells and meshes of their own, and each method has one cutoff for them and the slab. Atoms count as bonded within 1.22 times the sum of their covalent radii plus 0.1 Å, and hollows of different stacking aren't told apart. Wavenumbers are with the slab held still, so by the reduced mass the stretch of a bond to one of its atoms is too low, by up to about half where that atom is much the lighter.", "search": "The learned potential PET-MAD relaxed 112 starts, which were made by docking it at random sites. It then tried 64 changes to the lowest. Another learned potential relaxed 144 more starts. DFT relaxed 5 of the proposed structures.", "known_errors": ["Against 9 binding energies of H, O and small molecules on Ru, Rh and Ir, derived from measurements, the mean absolute error was 0.33 eV (29% of the mean size) in rev-vdW-DF2, 0.49 (43%) in r²SCAN+rVV10, 0.33 (29%) in optB88-vdW and 0.29 (25%) in RPBE. In rev-vdW-DF2, all of them were too strong. RPBE's error is mostly that of NH₃ and two alkanes, which it binds too weakly or not at all. In rev-vdW-DF2, 7 differences between them of over 0.2 eV (0.61 on average) were 25% off, and 100% had the right sign. So rev-vdW-DF2 missed our pass mark (0.2 eV and 25%, with differences under 50% off and 85% right in sign). Trends between faces are barely tested. No measured case had a halogen, a precursor or a large ligand, or was on Mo or a compound.", "A random 75 early fragments were searched again, about three times as hard and from another seed. In rev-vdW-DF2 that found a state over 0.1 eV lower (3% of a mean formation energy) in 6 of them, by at most 0.8 eV. The larger ones among them had had about 50 to 65 starts on PET-MAD, where later ones have 112."], "formation_energy_eV": {"reaction": "2 CH4(g) + 2 NH3(g) → CH3C(N)NH2* + 4.5 H2(g)", "rev-vdW-DF2": 0.88, "r²SCAN+rVV10": 1.07, "optB88-vdW": 0.84, "RPBE": 2.44, "range": "1.60 eV, 122% of their mean size (0.23 eV without RPBE)", "signs": "agree"}, "in_rev-vdW-DF2": {"bonded": "C to 1 Co; N to 1 Al and 2 Co; N to 1 Al", "bonds_to_the_slab_Å": {"C5–Co(s)": [2.04], "N6–Al(s)": [1.88], "N6–Co(s)": [1.91, 1.99], "N7–Al(s)": [2.08]}, "own_bonds_Å": {"C1–H2": 1.1, "C1–H3": 1.11, "C1–H4": 1.1, "C1–C5": 1.51, "C5–N6": 1.36, "C5–N7": 1.48, "N7–H8": 1.03, "N7–H9": 1.03}, "bader_charge_e": -1.19, "bader_charges_e": {"C1": 0.03, "H2": 0.02, "H3": -0.0, "H4": 0.01, "C5": 0.6, "N6": -1.42, "N7": -1.17, "H8": 0.36, "H9": 0.37}, "work_function_eV": {"clean": 5.0, "with_it": 3.92}, "d_band_centre_of_the_bonded_atoms_when_clean_eV": -0.72, "largest_move_of_a_slab_atom_Å": 0.23, "wavenumbers_cm-1": "129 134 196 241 290 339 364 475 508 559 633 800 951 988 1025 1096 1151 1329 1354 1421 1426 1539 2898 2984 3022 3258 3382", "poses_and_their_eV_above_it_on_the_structures_mesh": [["C to 1 Co; N to 1 Al and 2 Co; N to 1 Al", 0.0], ["N to 1 Al and 2 Co", 0.08], ["C to 1 Co; N to 2 Al and 1 Co; N to 1 Co", 0.3], ["N to 2 Al and 1 Co", 0.54]], "structure_Å": "C1 0.00 0.00 2.98; H2 -1.02 0.34 2.73; H3 0.33 0.54 3.89; H4 -0.04 -1.08 3.20; C5 0.95 0.29 1.84; N6 0.82 1.42 1.09; N7 2.36 -0.06 2.11; H8 2.82 0.67 2.68; H9 2.44 -0.95 2.61; Co(s) 0.50 -0.13 -0.11; Al(s) -0.53 2.27 0.08; Co(s) 2.11 2.08 -0.17; Al(s) 3.03 -0.24 0.15"}, "run_times": ["a search for a fragment's poses with the learned potential PET-MAD (73 atoms): 349 s on 16 vCPUs (AMD EPYC).", "relaxations with a learned potential, and not DFT (73 atoms): 26 s on one shared H100.", "rev-vdW-DF2 relaxation of a slab, 6 runs (64 to 73 atoms): 17 to 177 s each on 16 vCPUs (AMD EPYC, Intel Xeon).", "rev-vdW-DF2 single point on a slab, with a search for lower electronic states, 4 runs (64 to 73 atoms): 11 to 932 s each on 16 vCPUs (AMD EPYC, Intel Xeon).", "r²SCAN+rVV10 single point on a slab, with a search for lower electronic states, 2 runs (64 to 73 atoms): 62 to 73 s each on 16 vCPUs (AMD EPYC).", "optB88-vdW single point on a slab, with a search for lower electronic states, 2 runs (64 to 73 atoms): 23 to 27 s each on 16 vCPUs (AMD EPYC).", "RPBE single point on a slab, with a search for lower electronic states, 2 runs (64 to 73 atoms): 15 to 88 s each on 16 vCPUs (AMD EPYC, Intel Xeon).", "rev-vdW-DF2 force constants of an adsorbate by finite differences in the DFT code, 2 runs (73 atoms): 203 to 661 s each on 16 vCPUs (AMD EPYC, Intel Xeon)."]}